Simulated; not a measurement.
{"formula": "AgCuIn10S16", "space_group": "P-4m2", "property": "band gap under pressure", "method": {"name": "r²SCAN, from cells of slightly less and more volume with the shape and atoms relaxed, at 0 K", "program": "dft", "known_error": "In our tests of r²SCAN on nine mostly stiff crystals without moments, the gap's dE/d ln V was on average 1.0 eV from the measured one and its dE/dP 7 meV per GPa, though a soft crystal's error per GPa can be many times that."}, "notes": ["The remaining notes are on the crystal's structure and ground state.", "r²SCAN puts Cu's and Ag's filled d levels too high, so such a compound's gap is typically 0.6 to 1.1 eV too narrow, and can close."], "values": {"gap_slope_with_pressure_meV_per_GPa": 73.2, "gap_slope_with_log_volume_eV": -5.44, "least_direct_gap_slope_with_log_volume_eV": null, "hydrostatic_bulk_modulus_GPa": 74.3}, "structure": {"cell": {"a": 7.633, "c": 10.828}, "sites": [["Ag", "1a", 0, 0, 0], ["Cu", "1c", 0.5, 0.5, 0.5], ["In", "2g", 0, 0.5, 0.2504], ["In", "4j", 0.2663, 0, 0.3746], ["In", "4k", 0.2423, 0.5, 0.863], ["S", "4j", 0.2311, 0, 0.6173], ["S", "4j", 0.2658, 0, 0.1373], ["S", "4k", 0.2483, 0.5, 0.623], ["S", "4k", 0.2661, 0.5, 0.1144]], "relaxed_in": "r²SCAN", "starting_structure": "a calculated one from the Materials Project"}, "ground_state": {"method": "r²SCAN", "program": "dft", "energy_above_hull_meV_per_atom": 0, "band_gap_eV": 0.22, "magnetic_order": "none"}, "notes_on_the_results": {"notes": ["With 1% less and more volume (steps of 0.01 in ln V), and the shape and atoms relaxed, the pressure changes by +0.76 and −0.72 GPa, which is a bulk modulus of 74.3 GPa. Each 1% of volume changes a by 0.34% and c by 0.33%.", "The r²SCAN gap changes by +55 meV when squeezed and by −53 meV when stretched, so dE/d ln V is −5.44 eV and dE/dP is 73.2 meV per GPa.", "The least direct gap is given no slope, since the cell folds the bands of a smaller one."]}, "run_times": {"this_property": ["r²SCAN relaxation in a fixed cell, 5 runs (28 atoms, 64 k-points): from 19 s (1 step) to 38 s (4 steps) on 16 vCPUs (AMD EPYC), summing to 2.5 min.", "r²SCAN single point with band energies, 3 runs (28 atoms, 36 k-points, bands at 64 k-points): 32 to 39 s each on 16 vCPUs (AMD EPYC), summing to 1.8 min.", "Together these used 69 vCPU-minutes."]}}